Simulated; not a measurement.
{"formula": "NdAlO3", "space_group": "R-3c", "property": "relaxed structure and ground state", "method": {"name": "r²SCANh", "program": "our DFT code", "in_general": "The crystal is relaxed with density functional theory in our DFT code, a plane-wave PAW code, using r²SCANh, a hybrid of r²SCAN with a tenth of exact exchange, with spin. DFT starts from a learned potential's guess (PET-MAD or PET-OMat) where that lies near the starting structure, and from the starting structure too where the guess goes far. A few collinear magnetic orders are tried wherever a moment survives, and the relaxation keeps the starting symmetry unless such an order lowers it. All this is at 0 K, for perfectly ordered crystals, without zero-point energy, spin–orbit coupling, a Hubbard U or long-range dispersion forces. Here r²SCAN relaxes each crystal first and searches its magnetic orders. r²SCANh then relaxes it again on a coarser k-mesh, and its energy is corrected to the usual mesh by the change that r²SCAN shows between the two. That leaves an error of about 2 meV per atom in an insulator, and up to 20 in a metal. Where both functionals give a crystal no moments and a gap of over 0.15 eV, and r²SCAN shows that the coarser mesh displaces its structure, that is corrected in the same way.", "caveats": ["Holding 4f in the core can leave false steps in formation energy against La and Lu, which keep it in the valence. We haven't measured them in r²SCANh. A frozen 4f shell overstates the lanthanides' contraction. In our r²SCAN tests against measured cells, insulators' volumes were typically 2% too large with Pr or Nd and 1 to 2% too small with Dy to Tm, against 0.5% too large with Y, La or Lu.", "Our PAW files hold the 4f electrons of Nd in the core, as those of a trivalent ion, so its 4f moments and levels are left out unless a method treats that shell by name."]}, "notes": ["Nd is calculated as trivalent, with its 4f electrons held in the core, so their moment and levels are left out. Its PAW file is pslibrary's, regenerated by Quantum ESPRESSO 7.5's atomic code with an added f projector that was set by agreement with VASP.", "Holding 4f in the core can leave false steps in formation energy against La and Lu, which keep it in the valence. We haven't measured them in r²SCANh. A frozen 4f shell overstates the lanthanides' contraction. In our r²SCAN tests against measured cells, insulators' volumes were typically 2% too large with Pr or Nd and 1 to 2% too small with Dy to Tm, against 0.5% too large with Y, La or Lu."], "structure": {"cell": {"a": 5.323, "c": 12.884}, "sites": [["Nd", "6a", 0, 0, 0.25], ["Al", "6b", 0, 0, 0], ["O", "18e", 0.4515, 0, 0.25]], "relaxed_in": "r²SCANh", "starting_structure": "a calculated one from the Materials Project", "before_relaxation": {"space_group": "R-3c", "cell": {"a": 5.331, "c": 12.89}, "sites": [["Nd", "6a", 0, 0, 0.25], ["Al", "6b", 0, 0, 0], ["O", "18e", 0.4509, 0, 0.25]]}}, "values": {"volume_Å3_per_atom": 10.54, "density_g_per_cm3": 6.91, "formation_energy_eV_per_atom": -3.615, "band_gap_eV": 5.61, "least_direct_gap_eV": 5.65, "magnetic_order_without_4f_moments": "none"}, "notes_on_the_results": {"notes": ["Relaxed NdAlO₃: space group R-3c, 10 atoms in the primitive cell, 10.54 Å³ per atom, 6.91 g/cm³", "Neighbours: Nd has 12 O (3 at 2.40, 6 at 2.65 and 3 at 2.92 Å) [NdO₁₂ cuboctahedron]. Al has 6 O at 1.89 Å [AlO₆ octahedron]. O has 2 Al at 1.89 Å (164° apart) and 4 Nd (1 at 2.40, 2 at 2.65 and 1 at 2.92 Å). The shortest Nd–Al distance is 3.22 Å, Nd–Nd 3.75 Å and Al–Al 3.75 Å.", "Formation energy: −3.615 eV per atom, from double hcp Nd (space group P6_3/mmc), fcc Al (space group Fm-3m) and O₂ molecules.", "Magnetism: no moments. Nd's 4f moment is left out, since its 4f electrons are held in the core.", "r²SCAN had relaxed the crystal to 10.61 Å³ per atom.", "Band gap (r²SCANh): 5.61 eV, indirect, from the zone-boundary point k = (0, 0.5, 1) to Γ. The least direct gap is 5.65 eV, at Γ. On this structure r²SCAN's gap is 4.78 eV, and its least direct gap is 4.81 eV. Here k is in the reciprocal axes of the conventional cell."]}, "run_times": {"this_calculation": ["Our DFT code, r²SCAN single point, 4 runs (10 atoms): from 1 s (3×3×3 k-mesh) to 7 s (108 k-points, spin-polarised) on 4 vCPUs (AMD EPYC), summing to 15 s.", "Our DFT code, r²SCAN relaxation (10 atoms, 108 k-points, 6 steps): 8 s on 4 vCPUs (AMD EPYC).", "Our DFT code, r²SCANh relaxation (10 atoms, 3×3×3 k-mesh, 5 steps): 21 s on 16 vCPUs (AMD EPYC).", "Our DFT code, r²SCAN single point with band energies, 2 runs (10 atoms, 108 k-points): 3 s (bands at 66 k-points) and 3 s (bands at 16 k-points) on 4 vCPUs (AMD EPYC).", "Our DFT code, r²SCANh single point with band energies (10 atoms, 4×4×4 k-mesh, bands at 1 k-point): 7 s on 16 vCPUs (AMD EPYC).", "Together these used 9.4 vCPU-minutes."]}}